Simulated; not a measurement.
{"formula": "PtCrSe4", "space_group": "C2/m", "property": "relaxed structure and formation energy", "method": {"name": "r²SCAN+rVV10", "program": "dft", "known_error": "On layered crystals in our tests, it missed measured formation enthalpies by 0.08 eV per atom and volumes by 1.9% on average. Its competing phases and elements may have used any of our builds. Put on one zero, their energies agreed within 0.13 meV per atom in nine of ten, but about one magnetic run in fifty ended in another state."}, "notes": ["A learned potential took the relaxation's first steps, and DFT finished it. No distortion of lower symmetry was looked for, except any that an order of spins or orbitals brings, so the crystal may be unstable against one.", "The values with spin–orbit coupling rest on a further run, with no atom moved and the spins started along c. All the others leave it out.", "The hull is built from a list of measured and predicted phases of these elements, in the same method. Most of those were relaxed by a learned potential and then loosely by DFT, which in a few left the potential's cell as it was.", "In our tests the cohesive energies of 22 transition metals missed by 0.4 eV per atom on average, and a compound carries its elements' errors in proportion.", "The states at the Fermi level are averaged over about 0.1 eV.", "A label such as Se1 counts that element's sites, in the structure's order.", "The formation energy is relative to fcc Pt, antiferromagnetic bcc Cr and trigonal Se.", "Our list of phases has no other structure of this formula, so none was compared.", "Without a U, r²SCAN+rVV10 can turn an insulating sulfide or selenide with moments into a metal, as r²SCAN did GaV₄S₈ in our tests, though most such metals had no gap in HSE06 either.", "r²SCAN+rVV10 can give a metal moments that are too large, or that the real one lacks, and can choose the wrong order."], "values": {"formation_energy_eV_per_atom": -0.532, "energy_above_hull_meV_per_atom": 37, "cohesive_energy_eV_per_atom": 3.98, "band_gap_eV": 0.0, "states_at_fermi_level_per_eV_per_atom": 0.39, "unenhanced_sommerfeld_coefficient_mJ_per_K2_per_mol_of_atoms": 0.91, "density_g_per_cm3": 7.57, "volume_Å3_per_atom": 20.59, "magnetic_order": "antiferromagnetic", "kind_of_order_is_decided_in_this_method": true, "net_moment_μB_per_formula_unit": 0.0, "formation_energy_with_spin_orbit_eV_per_atom": -0.531, "band_gap_with_spin_orbit_eV": 0.0, "states_at_fermi_level_with_spin_orbit_per_eV_per_atom": 0.35, "dimensions_of_bonding": 2, "is_polar": false, "nearest_neighbours_Å": {"Cr–Se": 2.51, "Pt–Se": 2.51}, "neighbours": {"Pt": "6 Se (4 at 2.51 and 2 at 2.52 Å) [PtSe₆ octahedron, angles 85 to 95°]", "Cr": "6 Se at 2.51 Å [CrSe₆ octahedron, angles 85 to 95°]", "Se1": "2 Cr at 2.51 Å and 1 Pt at 2.52 Å", "Se2": "2 Pt at 2.51 Å and 1 Cr at 2.51 Å"}, "shortest_distances_of_other_pairs_Å": {"Pt–Cr": 3.66, "Pt–Pt": 3.69, "Cr–Cr": 3.69}, "lowest_mixture_of_other_formulas": [{"formula": "PtSe2", "space_group": "P-3m1", "share_of_atoms": 0.5, "formation_energy_eV_per_atom": -0.443, "structure_is_from": "the Materials Project"}, {"formula": "Cr2Se3", "space_group": "R-3", "share_of_atoms": 0.417, "formation_energy_eV_per_atom": -0.834, "structure_is_from": "the Materials Project"}, {"formula": "Se", "share_of_atoms": 0.083}], "energy_above_that_mixture_meV_per_atom": 37}, "structure": {"cell": {"a": 12.331, "b": 3.689, "c": 6.313, "beta": 120.63}, "sites": [["Pt", "2a", 0, 0, 0], ["Cr", "2d", 0, 0.5, 0.5], ["Se", "4i", 0.1271, 0, 0.4636], ["Se", "4i", 0.3733, 0, 0.0377]], "relaxed_in": "r²SCAN+rVV10", "before_relaxation": {"source": "a calculated one from the Alexandria database", "space_group": "C2/m", "cell": {"a": 12.559, "b": 3.718, "c": 6.349, "beta": 119.83}, "sites": [["Pt", "2a", 0, 0, 0], ["Cr", "2d", 0, 0.5, 0.5], ["Se", "4i", 0.1248, 0, 0.4621], ["Se", "4i", 0.3757, 0, 0.0437]]}}, "notes_on_the_results": {"notes": ["Through its 6 Se, Pt shares edges with 2 Pt and 4 Cr. Through its 6 Se, Cr shares edges with 4 Pt and 2 Cr.", "The strongest bonds, judged by their lengths, form layers, and the shortest contact between those is Se–Se at 3.34 Å."]}, "run_times": {"relaxation_and_ground_state": ["The learned potential PET-OMat, first guess at the structure, which DFT may not use (6 atoms): 10 s on 4 vCPUs (Intel Xeon).", "r²SCAN+rVV10 single point, 2 runs (6 atoms): 11 s (64 k-points, spin-polarised) and 12 s (384 k-points, light settings) on 4 vCPUs (AMD EPYC).", "r²SCAN+rVV10 single point, 9 runs (spin-polarised, light settings): from 10 s (6 atoms, 480 k-points) to 39 s (24 atoms, 96 k-points) on 16 vCPUs (AMD EPYC), summing to 2.7 min.", "r²SCAN+rVV10 relaxation, 4 runs (spin-polarised): from 19 s (6 atoms, 288 k-points, 7 steps) to 45 s (12 atoms, 384 k-points, 5 steps) on 16 vCPUs (AMD EPYC), summing to 1.9 min.", "r²SCAN+rVV10 single point with band energies (12 atoms, 384 k-points, bands at 282 k-points, spin-polarised): 58 s on 16 vCPUs (AMD EPYC).", "r²SCAN+rVV10 single point with density of states (12 atoms, 100 k-points, 800-point k-mesh for the density of states, spin-polarised): 29 s on 16 vCPUs (AMD EPYC).", "r²SCAN+rVV10+SOC single point with density of states (12 atoms, 100 k-points, 800-point k-mesh for the density of states): 95 s on 16 vCPUs (AMD EPYC).", "Together these used 2.1 vCPU-hours."]}}